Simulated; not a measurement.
{"formula": "CeBr3", "space_group": "P6_3/m", "property": "a calculation that gave no result", "of": {"calculation": "the phonons' Boltzmann equation", "settings": {"functional": "r2SCAN+U", "temperature": 300, "grain": 100}}, "method": {"name": "the phonons' Boltzmann equation, for the crystal as relaxed in r²SCAN+U (U = 1 eV on Ce)", "program": "dft"}, "notes": ["The remaining notes are on the crystal's structure and ground state.", "In our tests on UO₂, CeO₂ and CeF₃, the gap in r²SCAN+U was about 1 to 3 eV too narrow (against the measured gaps in Chen and Kaltsoyannis, J. Phys. Chem. C 126, 11426, 2022; Lukens et al., Chemical Science, 2023; and Itoh et al., Journal of Luminescence, 2009).", "r²SCAN+U can choose the wrong magnetic order, or give one to a crystal that really has none."], "caution": "The crystal's structure or ground state is in some doubt; see the notes after the results.", "structure": {"cell": {"a": 8.084, "c": 4.43}, "sites": [["Ce", "2c", "1/3", "2/3", 0.25], ["Br", "6h", 0.389, 0.0885, 0.25]], "relaxed_in": "r²SCAN+U (U = 1 eV on Ce)", "starting_structure": "a calculated one from the Materials Project"}, "ground_state": {"method": "r²SCAN+U", "program": "dft", "energy_above_hull_meV_per_atom": 0, "magnetic_order": "ferromagnetic", "kind_of_order_is_decided_in_this_method": false}, "notes_on_the_results": {"notes": ["The conductivity isn't settled, since in 12 of the 54 pairs of displaced supercells the electrons settled with other magnetic moments than the crystal's at rest.", "The remaining notes are on the crystal's structure and ground state.", "The magnetic order is undecided, since the lowest states are too close to rank with confidence.", "The gap depends on the order: in r²SCAN+U and on the same k-points, another state, with opposed spins and no net moment, has a gap that is 0.09 eV wider."]}, "run_times": {"this_calculation": ["Drawing of randomly displaced supercells: 1 s on 4 vCPUs (AMD EPYC).", "r²SCAN+U single point, 112 runs (spin-polarised): from 1.9 min (24 atoms, 2×2×2 k-mesh) to 57 min (40 atoms, 8 k-points) on 16 vCPUs (AMD EPYC), summing to 18 h.", "r²SCAN+U single point, with its SCF unconverged, 7 runs (spin-polarised): from 3.3 min (24 atoms, 2×2×2 k-mesh) to 6.6 min (32 atoms, 2×2×2 k-mesh) on 16 vCPUs (AMD EPYC), summing to 37 min.", "Together these used 296 vCPU-hours."]}}